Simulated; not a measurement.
{"formula": "PbHfO3", "space_group": "Pbam", "property": "the electronic and static permittivities, Born charges and optical vibrations at Γ", "method": {"name": "the dielectric response, starting from the crystal as relaxed in PBE0", "program": "our DFT code", "run_in": "PBE0", "by_quantity": ["birefringence: PBE0, of the electrons alone, at long wavelengths; in size", "refractive index: PBE0, of the electrons alone, at long wavelengths"], "in_general": "Perturbation theory gives the electronic permittivity and, except in most magnets, the Born charges. Where it can't take the ground state's functional, another stands in. Harmonic vibrations give the ions' part. Against measurements, r²SCAN's electronic permittivity was typically 5% off (HSE06's 2%), at worst 31% high or 66% low, and the top frequency 3%. Across 120 crystals, r²SCAN's static permittivity was typically 4% off below 20, and 21% above. Our DFT code gives the electrons' response and force constants. A repeat uses VASP. Our own scripts take slopes where runs give only forces or Berry phases, impose symmetry and sum rules, find the modes, and apply Gonze and Lee's formulas.", "caveats": ["Our DFT code calculated the response to a field and the vibrations at Γ by perturbation theory in PBE0, for the relaxed crystal. The force constants come from a coarser k-mesh than usual, and are corrected by the change that r²SCAN shows between the two. The field's k-mesh was a little too coarse. So the response is corrected by two thirds of the change that r²SCAN shows from that mesh to a converged one, since HSE06's electronic permittivity changed by about that share in our tests."]}, "structure": {"cell": {"a": 5.883, "b": 11.737, "c": 8.193}, "sites": [["Pb", "4g", 0.2013, 0.1315, 0], ["Pb", "4h", 0.194, 0.1254, 0.5], ["Hf", "8i", 0.2405, 0.3766, 0.2504], ["O", "4e", 0, 0, 0.292], ["O", "4f", 0, 0.5, 0.2668], ["O", "4g", 0.203, 0.8996, 0], ["O", "4h", 0.2257, 0.8474, 0.5], ["O", "8i", 0.0298, 0.2389, 0.2235]], "relaxed_in": "PBE0", "starting_structure": "a measured one from the Crystallography Open Database"}, "values": {"electronic_permittivity": 5.14, "static_permittivity": 98.6, "refractive_index": 2.266, "birefringence": 0.036, "lowest_optical_vibration_at_Γ_in_cm⁻¹": 28, "highest_vibration_at_Γ_without_the_longitudinal_shift_in_cm⁻¹": 807, "highest_vibration_at_Γ_with_the_longitudinal_shift_in_cm⁻¹": 807}, "notes_on_the_results": {"notes": ["Our DFT code calculated the response to a field and the vibrations at Γ by perturbation theory in PBE0, for the relaxed crystal. The force constants come from a coarser k-mesh than usual, and are corrected by the change that r²SCAN shows between the two. The field's k-mesh was a little too coarse. So the response is corrected by two thirds of the change that r²SCAN shows from that mesh to a converged one, since HSE06's electronic permittivity changed by about that share in our tests. Uncorrected, its mean is 4.98.", "Electronic permittivity ε∞, with the ions held: 5.04 along a, 5.21 along b and 5.16 along c, with a mean of 5.14. Well below the gap and above the vibrations, the mean gives a refractive index of 2.266, and the birefringence is 0.036.", "Born charges in e, as means over directions, with their range over an element's sites: Pb +3.40 to +3.50, Hf +5.53, O −3.05 to −2.97.", "Static permittivity, with the ions free and the cell held: 41.4 along a, 141 along b and 113 along c, with a mean of 98.6. Of the 93.4 that the ions add to the mean, 28.8 comes from the vibration at 54 cm⁻¹ (kinetic energy 47% Pb, 31% O and 23% Hf), 21.8 from that at 40 cm⁻¹ (79% Pb and 14% O) and 10.3 from that at 52 cm⁻¹ (74% Pb, 14% Hf and 12% O). The lowest vibration that adds 0.1 or more is at 35 cm⁻¹ (74% Pb and 24% O), and adds 0.74. The polar vibrations' mean frequency, weighted by what each adds and taken over inverse squares, is 55 cm⁻¹.", "Optical vibrations at Γ, without the longitudinal shift, run from 28 to 807 cm⁻¹, and number 117. The lowest one's kinetic energy is 86% Pb, and the highest one's 100% O. With the field that a long polar wave brings, the polar vibrations reach 782 cm⁻¹ at most, so the highest frequency is still the 807 of one that isn't polar."]}, "run_times": {"this_calculation": ["Our DFT code, PBE0 DFPT Γ-point phonons with their ground state (40 atoms, 8 k-points): 88 min on 32 vCPUs (Intel Xeon).", "Our DFT code, r²SCAN DFPT Γ-point phonons with their ground state, 2 runs (40 atoms): 12 min (8 k-points) and 37 min (16 k-points) on 16 vCPUs.", "Our DFT code, PBE0 single point (40 atoms, 4 k-points): 71 s on 16 vCPUs (AMD EPYC).", "Our DFT code, PBE0 DFPT permittivity and Born charges with their ground state (40 atoms, 4 k-points): 22 min on 16 vCPUs (Intel Xeon).", "Our DFT code, r²SCAN DFPT permittivity and Born charges with their ground state, 2 runs (40 atoms): 4.7 min (4 k-points) and 17 min (16 k-points, 256-point k-mesh for the field's response in a reduced basis) on 16 vCPUs.", "Together these used 72 vCPU-hours."]}}